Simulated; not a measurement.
{"formula": "AmAt3", "space_group": "R-3", "property": "one free layer's structure and bands, and the energy to peel it off the crystal", "method": {"name": "r²SCAN+rVV10", "program": "dft", "known_error": "Layers with moments or a Hubbard U are all but untested against measurement, and in our tests of r²SCAN+rVV10 on others its exfoliation energies lay within the wide scatter of measurements for three crystals and 35% under the one measurement for a fourth, and of gapless layers only graphene has been compared, whose work function it put 0.3 eV too low."}, "notes": ["The layer's values leave out spin–orbit coupling.", "The free layer keeps the order of spins that it has within the crystal, and no other was tried.", "r²SCAN can give a metal moments that the real one lacks, so the layer's may be false, and so may the bands that it has with them.", "With f moments and little or no gap, the free layer can settle with other f orbitals filled than the crystal has, which isn't checked directly, and which probably made an exfoliation energy about 75% too large in one test.", "The layer was relaxed with about 14 Å of vacuum between its images, keeping its symmetry, and wasn't tested for distortions or unstable vibrations. Its cell is converged to about 0.3% by its stress, with any steps made between relaxations in fixed cells.", "The space group and the ground state are the bulk crystal's, as are the sizes of the errors in the later notes, though their warnings about the method hold for the layer too.", "The remaining notes are on the crystal's structure and ground state.", "Nearly all the compounds of Am and At from which the hull is built are copies of like elements' compounds, so a missing competing phase is likelier than usual.", "Spin–orbit coupling, left out unless a result names it, is strong in At. In our r²SCAN tests it raised four astatides' formation energies by 0.2 eV per At atom, lowered KAtF₄'s by as much, and narrowed the astatides' gaps by up to 0.9 eV.", "A partly filled 5f shell has several states in r²SCAN, and a calculation can end in one that is up to 0.1 eV per atom above the lowest, with another gap and another ranking of the magnetic orders. In our tests, r²SCAN's volumes for metals with moments on americium ran from 4 to 15% too large. In our tests against measurement, r²SCAN bound trivalent americium too weakly, by about 0.8 eV for each Am atom, and tetravalent by 0.4. So it can make americium divalent where it really isn't.", "The ground state's moments on americium are the spins alone, without the orbital moments that spin–orbit coupling brings. In trivalent americium, the usual kind, the orbital moment cancels the spin, so americium may really have no moment.", "DFT can miss strong correlation in the 5f bands of americium, so the real states at the Fermi level may be quite different.", "r²SCAN+rVV10 can give a metal moments that are too large, or that the real one lacks, and can choose the wrong order."], "caution": "Some of these results are doubtful; see the notes after them.", "structure": {"free_layer": {"layer_group_in_its_standard_setting": "p-31m", "cell": {"a": 7.686, "b": 7.686, "gamma": 120.0}, "columns": ["element", "x", "y", "height_Å", "moment_within_its_sphere_μB"], "atoms": [["Am", 0.3333, 0.6667, 0.0, 6.22], ["Am", 0.6667, 0.3333, 0.0, 6.22], ["At", 0.0, 0.3436, -1.947, -0.12], ["At", 0.3436, 0.0, -1.947, -0.12], ["At", 0.6564, 0.6564, -1.947, -0.12], ["At", 0.0, 0.6564, 1.947, -0.12], ["At", 0.3436, 0.3436, 1.947, -0.12], ["At", 0.6564, 0.0, 1.947, -0.12]], "relaxed_in": "r²SCAN+rVV10"}, "bulk_crystal": {"cell": {"a": 7.704, "c": 21.676}, "sites": [["Am", "6c", 0, 0, 0.1661], ["At", "18f", 0.0015, 0.3396, 0.4117]], "relaxed_in": "r²SCAN+rVV10", "starting_structure": "a guess, made by putting other elements into another crystal's structure, with its cell estimated from like compounds, by learned potentials and a fit to DFT's volumes"}}, "values": {"exfoliation_energy_meV_per_Å2": 13.3, "exfoliation_energy_meV_per_atom": 85, "layer_band_gap_eV": 0.0, "layer_gap_of_one_spin_eV": 3.89, "layer_work_function_eV": 5.83, "layer_magnetic_order": "ferromagnetic", "layer_net_moment_μB_per_formula_unit": 6.0, "layer_thickness_between_outermost_nuclei_Å": 3.89, "layer_strain_when_freed_percent": -0.2, "layer_spacing_in_the_crystal_Å": 7.23, "shortest_contact_between_layers_Å": 4.25}, "ground_state": {"method": "r²SCAN+rVV10", "program": "dft", "energy_above_hull_meV_per_atom": 25, "magnetic_order": "ferromagnetic"}, "notes_on_the_results": {"notes": ["The layer's bands touch or nearly do, so in this method any gap is under 0.05 eV.", "Those are one spin's bands, and the other spin has a gap.", "The shortest contact between the crystal's layers is At–At, which may be partly a chemical bond, unlike those in the van der Waals crystals of our tests.", "The remaining notes are on the crystal's structure and ground state.", "The crystal lies 25 meV per atom above another structure of this formula, one built by analogy with a form of PuI₃, in space group Cmcm.", "Spin–orbit coupling takes the ground state's density of states at the Fermi level from 0.72 to 1.18 per eV per atom. So large a change may come from a sharp peak, and is then unreliable."]}, "run_times": {"this_property": ["r²SCAN+rVV10 single point, 8 runs (8 atoms, spin-polarised): from 52 s (64 k-points, cell with vacuum) to 14 min (576 k-points) on 16 vCPUs (Intel Xeon), summing to 57 min.", "r²SCAN+rVV10 relaxation in a fixed cell, 3 runs (8 atoms, 64 k-points, spin-polarised, cell with vacuum, 3 steps): 1.8 to 6.3 min each on 16 vCPUs (Intel Xeon), summing to 9.8 min.", "r²SCAN+rVV10 single point with band energies, 2 runs (8 atoms, 64 k-points, spin-polarised, cell with vacuum): 65 s (bands at 30 k-points) and 92 s (bands at 55 k-points) on 16 vCPUs (Intel Xeon).", "Together these used 19 vCPU-hours."]}}